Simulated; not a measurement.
{"formula": "CaNi6P4", "space_group": "P-6m2", "property": "optical response and colour of a metal", "method": {"name": "r²SCAN", "program": "dft", "known_error": "In our tests on 21 metals, its reflectance near 633 nm missed the measured one by 4 percentage points in the median, but by 19 to 28 in copper, TiN and AuAl₂, and in an earlier test by 38 in VN."}, "notes": ["The spectrum is that of independent particles, without local fields or spin–orbit coupling. The free electrons' damping isn't calculated, but taken as 0.1 eV. The transitions between bands are smeared by 0.1 eV, and their lifetimes, which would smooth peaks and dips, are left out.", "A reflectance is a flat surface's at normal incidence, and the colour is that of its mirror reflection in daylight. They and ε are means over polarisations. The film is free-standing and has that mean ε, and the sunlight is AM1.5G. The sphere is far smaller than the wavelength, and a value for a range is a mean over photon energy. The dip is the lowest clear local minimum from 390 to 750 nm, and its place is only rough.", "The lowest plasmon is taken as the first energy at which ε₁ rises through zero with an ε₂ under 2, or under 5 if that zero is sharp. The strongest peak of energy loss can lie far higher. Over 8 eV ε₁ often grazes zero, so the plasmon can be many eV wide, and another zero could have counted. Its energy hasn't been tested against measurement."], "structure": {"cell": {"a": 6.582, "c": 3.562}, "sites": [["Ca", "1a", 0, 0, 0], ["Ni", "3j", 0.5375, 0.4625, 0], ["Ni", "3k", 0.2037, 0.7963, 0.5], ["P", "1c", "1/3", "2/3", 0], ["P", "3k", 0.8121, 0.1879, 0.5]], "relaxed_in": "r²SCAN", "starting_structure": "a calculated one from the Alexandria database"}, "values": {"unscreened_plasma_energy_of_free_electrons_eV": 3.54, "least_unscreened_plasma_energy_over_polarisations_eV": 3.32, "polarisation_of_plasmon_and_onset": "along c", "lowest_plasmon_eV": 19.56, "interband_onset_eV": null, "reflectance_percent": {"450 nm": 42, "550 nm": 42, "633 nm": 48, "650 nm": 48}, "permittivity_at_633_nm": {"ε1": -0.57, "ε2": 14}, "dip_in_reflectance": {"wavelength_nm": 400, "reflectance_percent": 36}, "interband_ε2": {"0.5 eV": 89, "0.75 eV": 48, "1 eV": 34, "1.25 eV": 22, "1.5 eV": 17, "2 eV": 13, "3 eV": 9.6, "5 eV": 7.4}, "plasmonic_quality_−ε1/ε2_at_633_nm": 0.04, "colour_CIELAB": {"L*": 72, "a*": 4, "b*": 1, "C*": 5}, "sunlight_absorbed_by_an_opaque_piece_percent": 46, "daylight_through_a_10_nm_film_percent": 36, "width_of_hyperbolic_range_eV": 0.0, "absorption_of_a_small_sphere_in_water_um2_per_um3": {"400 to 700 nm": 18, "700 to 1350 nm": 7.2}, "mean_interband_ε2_from_800_to_2500_nm": 38}, "ground_state": {"method": "r²SCAN", "program": "dft", "energy_above_hull_meV_per_atom": 75, "magnetic_order": "none"}, "notes_on_the_results": {"notes": ["The free electrons' plasma energy is 3.54 eV (3.3 across c and 3.9 along c). The plasmon is given for light polarised along c, where the crystal conducts best. That polarisation's ε₁ first rises through zero at 1.79 eV, but with an ε₂ of 12 that is too damped to count as a plasmon. The lowest zero that is sharp, or has little loss, is the plasmon at 19.56 eV.", "Up to 8 eV, the mean ε₂ of the transitions between bands has a local peak of 12 at 3.9 eV. For light polarised along c, the ε₂ of the transitions between bands is already over 1 at 0.3 eV, the lowest energy that is looked at, so no onset is given. A clear window, in which it stays under 1 just above the plasmon, is looked for only where the plasmon lies under 5 eV.", "At 633 nm, by axis, ε is −1.8 + 15i across c and 2.0 + 11i along c. Depending on the polarisation, it reflects 52% across c and 41% along c, a contrast of 10 points by the unrounded values.", "The absorption of a small sphere of it in water has no strong, clear peak between 0.5 and 5 eV, but rises to 60 μm² per μm³ by 5 eV. The sphere's plasmon needs ε₁ near −3.5 and a small ε₂.", "From 4.20 eV to 5.12 eV, ε₁ is negative for one polarisation and positive for another, and that is the widest of several such stretches. But to count as hyperbolic it has to be larger in size than ε₂ in both, and no such range is 0.05 eV wide. Within that stretch it comes nearest at 4.62 eV, where ε is −2.6 + 8.3i across c and 2.4 + 7.5i along c."]}, "run_times": {"this_property": ["r²SCAN single point with independent-particle optics (11 atoms, 588 k-points, 150 bands, k·p interpolation between the k-points): 2.0 min on 4 vCPUs (AMD EPYC)."]}}